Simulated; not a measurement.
{"formula": "NiAuBi", "space_group": "F-43m", "property": "Mössbauer parameters", "of": {"nucleus": "197Au"}, "method": {"name": "r²SCAN", "program": "dft", "known_error": "In our tests on ten salts, and no alloy, its splittings missed the measured ones by 0.4 mm/s on average, and by as much where they were small."}, "notes": ["The parameters are for atoms at rest. They are calculated with harder PAW data than usual. Velocities are for the γ ray of 77.3 keV.", "The values leave out spin–orbit coupling."], "values": {"sites": {"Au": {"isomer_shift_mm_per_s": null, "quadrupole_splitting_mm_per_s": 0}}}, "structure": {"cell": {"a": 6.193}, "sites": [["Ni", "4a", 0, 0, 0], ["Au", "4c", 0.25, 0.25, 0.25], ["Bi", "4d", 0.75, 0.75, 0.75]], "relaxed_in": "r²SCAN", "starting_structure": "a calculated one from the Alexandria database"}, "ground_state": {"method": "r²SCAN", "program": "dft", "energy_above_hull_meV_per_atom": 68, "magnetic_order": "none"}, "notes_on_the_results": {"notes": ["At Au the isomer shift comes out as +2.40 mm/s.", "By Löwdin's projections, Au's d orbitals hold 9.72 electrons. These counts move charge from anions to cations, so they compare only between sites with like neighbours, and to about 0.03 electron.", "The isomer shift is against a source in Pt, from the density at the nucleus by a straight line that is fitted to the measured shifts of 12 sites. It misses those by nearly a fifth of their range, so the shift isn't given as a value."]}, "run_times": {"this_property": ["r²SCAN single point with electric field gradients, 2 runs (3 atoms, 800 eV cutoff): 37 s (19×19×19 k-mesh) and 84 s (26×26×26 k-mesh) on 4 vCPUs (AMD EPYC).", "r²SCAN single point (3 atoms, 15×15×15 k-mesh): 11 s on 4 vCPUs (AMD EPYC).", "Together these used 8.8 vCPU-minutes."]}}